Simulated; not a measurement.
{"formula": "La12Sn5S28", "space_group": "P1", "property": "refractive index and optical absorption", "method": {"name": "r²SCAN+rVV10 by independent particles, moved to HSE06's gap, without excitons, local fields, phonons or spin–orbit coupling", "program": "dft", "known_error": "In our tests on 54 crystals with direct gaps over 1.2 eV, it missed the refractive index measured below the gap by 3% on average, while Abbe numbers were about a quarter too high, and absorption near the edge was often only half the measured."}, "notes": ["r²SCAN+rVV10 misplaces the f levels of La, so the transitions from or to them are unreliable.", "The onsets share the error of HSE06's gap. In our tests on 150 semiconductors to which it gave 1 to 4 eV, HSE06 missed the measured gap by 0.3 eV on average, and was up to about 1 eV too narrow in ionic ones.", "Coordinates of k are in the reciprocal axes of the conventional cell.", "The remaining notes are on the crystal's structure and ground state.", "The gap in r²SCAN+rVV10 is typically 20 to 30% too narrow, by our tests."], "values": {"refractive_index_at_long_wavelengths": 2.56, "electronic_permittivity": 6.56, "refractive_index_at_589_nm": 2.74, "refractive_index_at_589_nm_by_polarisation": {"at 32° from a": 2.73, "at 58° from a": 2.73, "at 59° from c": 2.76}, "birefringence_at_long_wavelengths": 0.016, "birefringence_at_589_nm": 0.024, "abbe_number": null, "onset_of_direct_absorption_at_1_per_μm_eV": 2.53, "onset_above_band_gap_eV": 0.12, "onset_of_direct_absorption_at_10_per_μm_eV": 3.42, "direct_absorption_at_589_nm_per_μm": 0, "efficiency_of_an_ideal_solar_cell_0.5_μm_thick_by_direct_absorption_percent": 10.2}, "structure": {"cell": {"a": 10.284, "b": 11.934, "c": 11.944, "alpha": 61.2, "beta": 64.5, "gamma": 64.47}, "sites": [["La", "1a", 0, 0, 0], ["La", "1a", -0.0028, 0.4896, 0.534], ["La", "1a", 0.0794, 0.7216, 0.7184], ["La", "1a", 0.0927, 0.1871, 0.2324], ["La", "1a", 0.2083, 0.0644, 0.5941], ["La", "1a", 0.2322, 0.5702, 0.0724], ["La", "1a", 0.4959, 0.446, 0.484], ["La", "1a", 0.5151, 0.9589, 0.961], ["La", "1a", 0.6437, 0.8303, 0.3273], ["La", "1a", 0.647, 0.2986, 0.8358], ["La", "1a", 0.7197, 0.533, 0.0347], ["La", "1a", 0.731, 0.0215, 0.5525], ["Sn", "1a", 0.1959, 0.8336, 0.2814], ["Sn", "1a", 0.2015, 0.337, 0.7885], ["Sn", "1a", 0.5271, 0.759, 0.6979], ["Sn", "1a", 0.5332, 0.2557, 0.1983], ["Sn", "1a", 0.865, 0.4878, 0.3012], ["S", "1a", 0.0074, 0.4813, 0.0677], ["S", "1a", 0.0301, 0.9908, 0.5248], ["S", "1a", 0.1079, 0.327, 0.3697], ["S", "1a", 0.1316, 0.8191, 0.8628], ["S", "1a", 0.1959, 0.6435, 0.4787], ["S", "1a", 0.1975, 0.1416, 0.9793], ["S", "1a", 0.2851, 0.2994, 0.5831], ["S", "1a", 0.2955, 0.7967, 0.076], ["S", "1a", 0.3407, 0.4746, 0.7546], ["S", "1a", 0.3562, 0.9568, 0.2405], ["S", "1a", 0.3785, 0.2907, 0.0734], ["S", "1a", 0.385, 0.7939, 0.5626], ["S", "1a", 0.434, 0.9626, 0.7368], ["S", "1a", 0.436, 0.4617, 0.2371], ["S", "1a", 0.5239, 0.0708, 0.4003], ["S", "1a", 0.5385, 0.5562, 0.8833], ["S", "1a", 0.5907, 0.1773, 0.717], ["S", "1a", 0.6255, 0.6525, 0.2342], ["S", "1a", 0.7022, 0.0068, 0.0486], ["S", "1a", 0.7118, 0.496, 0.5376], ["S", "1a", 0.7599, 0.7924, 0.8346], ["S", "1a", 0.7697, 0.2979, 0.3399], ["S", "1a", 0.7729, 0.7641, 0.5417], ["S", "1a", 0.7751, 0.2675, 0.0423], ["S", "1a", 0.9511, 0.9887, 0.2701], ["S", "1a", 0.9597, 0.5002, 0.7846], ["S", "1a", 0.9627, 0.6748, 0.2574], ["S", "1a", 0.9648, 0.2072, 0.7484]], "relaxed_in": "r²SCAN+rVV10", "starting_structure": "a calculated one from the Materials Project"}, "ground_state": {"method": "r²SCAN+rVV10", "program": "dft", "energy_above_hull_meV_per_atom": 25, "magnetic_order": "none"}, "notes_on_the_results": {"notes": ["Every transition is moved up by 0.58 eV, which makes the least direct gap 2.48 eV, as in HSE06. The band gap in HSE06 is 2.41 eV, and without phonons nothing is absorbed between the two. The calculated cell is nearly 2 copies of a smaller one, whose bands it folds together, so the least direct gap here may be an indirect gap of that smaller cell.", "The transition across r²SCAN+rVV10's least direct gap, at the zone-boundary point k = (0, 0.5, 0.5) in this cell's folded zone, is forbidden or nearly so: its Kane energy 2|p|²/m is under 0.01 eV. The first transition at that point whose mean Kane energy is 1 eV or more lies 1.39 eV higher.", "The polarisations' onsets lie close together: their spread, from where one reaches 1 per μm to where all do, is 0.04 eV.", "Up to 9 eV, the mean ε₂, smoothed by 0.1 eV, has a peak of 10 at 6.4 eV.", "The mean index rises by 0.2085 from 656 to 486 nm, for an Abbe number of 8.4, which doesn't count, since the crystal absorbs at or near those wavelengths.", "Sunlight (AM1.5G) offers 7.3 mA/cm² above the band gap of 2.41 eV, of which a film 500 nm thick on a mirror, with no reflection at its front, absorbs 5.3 by direct transitions. With only the radiative loss of a perfect absorber with that gap, a film's efficiency would be 10.2%."]}, "run_times": {"this_property": ["HSE06 single point with band energies (45 atoms, 8 k-points, bands at 4 k-points): 96 s on 32 vCPUs (AMD EPYC).", "r²SCAN+rVV10 single point with independent-particle optics (45 atoms, 3×3×3 k-mesh, 531 bands, k·p interpolation between the k-points): 4.0 min on 16 vCPUs (AMD EPYC).", "r²SCAN+rVV10 single point with independent-particle optics (45 atoms, 3×3×3 k-mesh, 1 k-point for the optics, 221 empty bands): 2.9 min on 16 vCPUs (AMD EPYC).", "Together these used 2.7 vCPU-hours."]}}